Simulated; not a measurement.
{"formula": "C7H8N2O2", "space_group": "P-1", "property": "electric field gradients and quadrupole couplings", "method": {"name": "r²SCAN+rVV10", "program": "dft", "known_error": "In our tests on 74 crystals, 83 quadrupole couplings of various elements lay typically 10% from the measured ones, and within 25% four times in five, though small ones can be far off."}, "notes": ["The gradients are for atoms at rest. Vzz is the tensor's principal value of largest size. A coupling is the size of eQVzz/h, for the isotope's tabulated quadrupole moment Q (Stone, IAEA, INDC(NDS)-0833, 2021). A site's number counts its element's sites in the structure's order.", "Our tests had no ²H, and no ¹⁴N in a molecule. Where water or a CH₃, NH₃ or NH₄ group turns, a measured coupling is an average, and can be far smaller.", "The remaining notes are on the crystal's structure and ground state.", "In a crystal of molecules, the gap in r²SCAN+rVV10 was typically 35 to 45% narrower than by G₀W₀ in our tests."], "caution": "Some of these results are doubtful; see the notes after them.", "values": {"sites": {"C1": {"Vzz_1e21_V_per_m2": 3.1, "asymmetry": 0.89}, "C2": {"Vzz_1e21_V_per_m2": 2.07, "asymmetry": 0.43}, "C3": {"Vzz_1e21_V_per_m2": 1.92, "asymmetry": 0.11}, "C4": {"Vzz_1e21_V_per_m2": -3.63, "asymmetry": 0.68}, "C5": {"Vzz_1e21_V_per_m2": 1.88, "asymmetry": 0.41}, "C6": {"Vzz_1e21_V_per_m2": 0.85, "asymmetry": 0.66}, "C7": {"Vzz_1e21_V_per_m2": 3.58, "asymmetry": 0.56}, "H1": {"Vzz_1e21_V_per_m2": 2.69, "asymmetry": 0.1, "isotope": "2H", "quadrupole_coupling_size_MHz": 0.186, "highest_NQR_line_MHz": 0.144}, "H2": {"Vzz_1e21_V_per_m2": 3.0, "asymmetry": 0.06, "isotope": "2H", "quadrupole_coupling_size_MHz": 0.208, "highest_NQR_line_MHz": 0.159}, "H3": {"Vzz_1e21_V_per_m2": 2.82, "asymmetry": 0.02, "isotope": "2H", "quadrupole_coupling_size_MHz": 0.195, "highest_NQR_line_MHz": 0.147}, "H4": {"Vzz_1e21_V_per_m2": 2.81, "asymmetry": 0.11, "isotope": "2H", "quadrupole_coupling_size_MHz": 0.194, "highest_NQR_line_MHz": 0.151}, "H5": {"Vzz_1e21_V_per_m2": 2.55, "asymmetry": 0.25, "isotope": "2H", "quadrupole_coupling_size_MHz": 0.176, "highest_NQR_line_MHz": 0.143}, "H6": {"Vzz_1e21_V_per_m2": 2.95, "asymmetry": 0.05, "isotope": "2H", "quadrupole_coupling_size_MHz": 0.204, "highest_NQR_line_MHz": 0.156}, "H7": {"Vzz_1e21_V_per_m2": 2.75, "asymmetry": 0.02, "isotope": "2H", "quadrupole_coupling_size_MHz": 0.19, "highest_NQR_line_MHz": 0.144}, "H8": {"Vzz_1e21_V_per_m2": 2.88, "asymmetry": 0.04, "isotope": "2H", "quadrupole_coupling_size_MHz": 0.199, "highest_NQR_line_MHz": 0.151}, "O1": {"Vzz_1e21_V_per_m2": 13.7, "asymmetry": 0.06, "isotope": "17O", "quadrupole_coupling_size_MHz": 8.45, "highest_NQR_line_MHz": 2.53}, "O2": {"Vzz_1e21_V_per_m2": -13.8, "asymmetry": 0.4, "isotope": "17O", "quadrupole_coupling_size_MHz": 8.54, "highest_NQR_line_MHz": 2.49}, "N1": {"Vzz_1e21_V_per_m2": -10.2, "asymmetry": 0.46, "Vzz_axis": "along c", "isotope": "14N", "quadrupole_coupling_size_MHz": 5.03, "highest_NQR_line_MHz": 4.34}, "N2": {"Vzz_1e21_V_per_m2": -7.88, "asymmetry": 0.75, "Vzz_axis": "at 87° to the line to its nearest atom, an H", "isotope": "14N", "quadrupole_coupling_size_MHz": 3.9, "highest_NQR_line_MHz": 3.65}}}, "structure": {"cell": {"a": 4.289, "b": 9.057, "c": 10.174, "alpha": 111.86, "beta": 94.7, "gamma": 105.92}, "sites": [["C", "2i", 0.0643, 0.0741, 0.2888], ["C", "2i", 0.0698, 0.7953, 0.6438], ["C", "2i", 0.1834, 0.9754, 0.34], ["C", "2i", 0.1951, 0.8963, 0.1059], ["C", "2i", 0.2654, 0.8596, 0.2209], ["C", "2i", 0.3653, 0.5378, 0.8499], ["C", "2i", 0.4069, 0.5084, 0.6987], ["H", "2i", 0.0875, 0.7659, 0.5311], ["H", "2i", 0.2129, 0.9876, 0.4501], ["H", "2i", 0.1189, 0.5432, 0.864], ["H", "2i", 0.2166, 0.8467, -0.0059], ["H", "2i", 0.3466, 0.5901, 0.5374], ["H", "2i", 0.3668, 0.7638, 0.2234], ["H", "2i", 0.4537, 0.3413, 0.075], ["H", "2i", 0.4081, 0.4367, 0.8736], ["O", "2i", 0.0727, 0.0264, 0.1458], ["O", "2i", 0.4646, 0.5953, 0.3707], ["N", "2i", 0.1676, 0.7182, 0.7143], ["N", "2i", 0.3, 0.6002, 0.6383]], "relaxed_in": "r²SCAN+rVV10", "starting_structure": "a measured one from the Crystallography Open Database"}, "ground_state": {"method": "r²SCAN+rVV10", "program": "dft", "energy_above_hull_meV_per_atom": 284, "magnetic_order": "none"}, "notes_on_the_results": {"notes": ["By Löwdin's projections, N1's p orbital along the axis of Vzz holds 1.57 electrons, and the two across it 1.10 each on average; N2's p orbital along the axis of Vzz holds 1.56 electrons, and the two across it 1.18 each on average. These counts move charge from anions to cations, so they compare only between sites with like neighbours, and to about 0.03 electron. In our tests such counts followed large changes of a gradient, but not always those of about 10%.", "Where the asymmetry is near 1, Vzz's sign and axis say little.", "The remaining notes are on the crystal's structure and ground state.", "Its volume ends 10% smaller than in the measured structure from which it began. The calculation leaves out thermal and zero-point expansion."]}, "run_times": {"this_property": ["r²SCAN+rVV10 single point with electric field gradients (38 atoms, 120 k-points): 11 s on 16 vCPUs (AMD EPYC).", "r²SCAN+rVV10 single point (38 atoms, 120 k-points): 18 s on 16 vCPUs (AMD EPYC).", "Together these used 7.7 vCPU-minutes."]}}